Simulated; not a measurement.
{"formula": "SrLa4Ag5", "space_group": "P4/mmm", "property": "electric field gradients and quadrupole couplings", "method": {"name": "r²SCAN", "program": "dft", "known_error": "In our tests on 74 crystals, 83 quadrupole couplings of various elements lay typically 10% from the measured ones, and within 25% four times in five, though small ones can be far off."}, "caution": "Some of these results are doubtful; see the notes after them.", "values": {"sites": null}, "structure": {"cell": {"a": 3.831, "c": 19.195}, "sites": [["Sr", "1a", 0, 0, 0], ["La", "2g", 0, 0, 0.203], ["La", "2g", 0, 0, 0.4016], ["Ag", "1d", 0.5, 0.5, 0.5], ["Ag", "2h", 0.5, 0.5, 0.1098], ["Ag", "2h", 0.5, 0.5, 0.3014]], "relaxed_in": "r²SCAN", "starting_structure": "a calculated one from the Alexandria database"}, "ground_state": {"method": "r²SCAN", "program": "dft", "energy_above_hull_meV_per_atom": 16, "magnetic_order": "none"}, "notes_on_the_results": {"notes": ["The gradients are for atoms at rest. Vzz is the tensor's principal value of largest size, in 10²¹ V/m², and η its asymmetry. C_Q is the size of eQVzz/h, for ¹³⁹La, which has spin 7/2 and Q = +206 mb (Stone, IAEA, INDC(NDS)-0833, 2021). A site's number counts its element's sites in the structure's order. None is given as a value, since a gradient at La didn't settle.", "The gradient at La1 didn't settle, since its Vzz of about −0.35 changes by 0.09 on a coarser mesh of k-points.", "At La2, Vzz = +0.83 along c and η = 0, so ¹³⁹La has C_Q = 4.13 MHz and its highest NQR line at 0.884 MHz. A coarser mesh of k-points changes it by 9%.", "Vzz at other sites: Sr −1.76, Ag1 +0.32, Ag2 −0.44, Ag3 −1.03.", "At another element's site that isn't called unsure, a coarser mesh of k-points may change the gradient by up to a quarter, or by 0.04 × 10²¹ V/m² where it is small."]}, "run_times": {"this_property": ["r²SCAN single point with electric field gradients, 2 runs (10 atoms): 13 s (676 k-points) and 28 s (1,350 k-points) on 16 vCPUs (AMD EPYC)."]}}